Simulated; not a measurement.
{"formula": "C11H16ClNO3", "space_group": "P-1", "property": "electric field gradients and quadrupole couplings", "method": {"name": "r²SCAN+rVV10", "program": "dft", "known_error": "In our tests on 74 crystals, 83 quadrupole couplings of various elements lay typically 10% from the measured ones, and within 25% four times in five, though small ones can be far off."}, "notes": ["The gradients are for atoms at rest. Vzz is the tensor's principal value of largest size. A coupling is the size of eQVzz/h, for the isotope's tabulated quadrupole moment Q (Stone, IAEA, INDC(NDS)-0833, 2021). A site's number counts its element's sites in the structure's order.", "Our tests had no ²H, and no ¹⁴N in a molecule. Where water or a CH₃, NH₃ or NH₄ group turns, a measured coupling is an average, and can be far smaller.", "The remaining notes are on the crystal's structure and ground state.", "In a crystal of molecules, the gap in r²SCAN+rVV10 was typically 35 to 45% narrower than by G₀W₀ in our tests."], "caution": "Some of these results are doubtful; see the notes after them.", "values": {"sites": {"C1": {"Vzz_1e21_V_per_m2": 0.88, "asymmetry": 0.44}, "C2": {"Vzz_1e21_V_per_m2": 2.81, "asymmetry": 0.22}, "C3": {"Vzz_1e21_V_per_m2": 2.4, "asymmetry": 0.46}, "C4": {"Vzz_1e21_V_per_m2": 0.93, "asymmetry": 0.49}, "C5": {"Vzz_1e21_V_per_m2": 2.5, "asymmetry": 0.14}, "C6": {"Vzz_1e21_V_per_m2": 2.38, "asymmetry": 0.36}, "C7": {"Vzz_1e21_V_per_m2": 4.31, "asymmetry": 0.11}, "C8": {"Vzz_1e21_V_per_m2": -2.76, "asymmetry": 0.33}, "C9": {"Vzz_1e21_V_per_m2": -2.55, "asymmetry": 0.12}, "C10": {"Vzz_1e21_V_per_m2": 2.81, "asymmetry": 0.25}, "C11": {"Vzz_1e21_V_per_m2": -3.55, "asymmetry": 0.97}, "H1": {"Vzz_1e21_V_per_m2": 2.71, "asymmetry": 0.03, "isotope": "2H", "quadrupole_coupling_size_MHz": 0.187, "highest_NQR_line_MHz": 0.142}, "H2": {"Vzz_1e21_V_per_m2": 2.76, "asymmetry": 0.04, "isotope": "2H", "quadrupole_coupling_size_MHz": 0.191, "highest_NQR_line_MHz": 0.145}, "H3": {"Vzz_1e21_V_per_m2": 3.47, "asymmetry": 0.13, "isotope": "2H", "quadrupole_coupling_size_MHz": 0.24, "highest_NQR_line_MHz": 0.188}, "H4": {"Vzz_1e21_V_per_m2": 2.72, "asymmetry": 0.03, "isotope": "2H", "quadrupole_coupling_size_MHz": 0.188, "highest_NQR_line_MHz": 0.143}, "H5": {"Vzz_1e21_V_per_m2": 2.78, "asymmetry": 0.08, "isotope": "2H", "quadrupole_coupling_size_MHz": 0.192, "highest_NQR_line_MHz": 0.148}, "H6": {"Vzz_1e21_V_per_m2": 2.78, "asymmetry": 0.05, "isotope": "2H", "quadrupole_coupling_size_MHz": 0.192, "highest_NQR_line_MHz": 0.146}, "H7": {"Vzz_1e21_V_per_m2": 2.78, "asymmetry": 0.02, "isotope": "2H", "quadrupole_coupling_size_MHz": 0.192, "highest_NQR_line_MHz": 0.145}, "H8": {"Vzz_1e21_V_per_m2": 3.49, "asymmetry": 0.13, "isotope": "2H", "quadrupole_coupling_size_MHz": 0.241, "highest_NQR_line_MHz": 0.189}, "H9": {"Vzz_1e21_V_per_m2": 2.72, "asymmetry": 0.03, "isotope": "2H", "quadrupole_coupling_size_MHz": 0.188, "highest_NQR_line_MHz": 0.142}, "H10": {"Vzz_1e21_V_per_m2": 2.86, "asymmetry": 0.05, "isotope": "2H", "quadrupole_coupling_size_MHz": 0.198, "highest_NQR_line_MHz": 0.151}, "H11": {"Vzz_1e21_V_per_m2": 2.7, "asymmetry": 0.03, "isotope": "2H", "quadrupole_coupling_size_MHz": 0.186, "highest_NQR_line_MHz": 0.141}, "H12": {"Vzz_1e21_V_per_m2": 2.66, "asymmetry": 0.14, "isotope": "2H", "quadrupole_coupling_size_MHz": 0.183, "highest_NQR_line_MHz": 0.144}, "H13": {"Vzz_1e21_V_per_m2": 2.38, "asymmetry": 0.12, "isotope": "2H", "quadrupole_coupling_size_MHz": 0.164, "highest_NQR_line_MHz": 0.128}, "H14": {"Vzz_1e21_V_per_m2": 2.76, "asymmetry": 0.09, "isotope": "2H", "quadrupole_coupling_size_MHz": 0.191, "highest_NQR_line_MHz": 0.147}, "H15": {"Vzz_1e21_V_per_m2": 3.37, "asymmetry": 0.09, "isotope": "2H", "quadrupole_coupling_size_MHz": 0.233, "highest_NQR_line_MHz": 0.18}, "H16": {"Vzz_1e21_V_per_m2": 2.68, "asymmetry": 0.1, "isotope": "2H", "quadrupole_coupling_size_MHz": 0.186, "highest_NQR_line_MHz": 0.144}, "O1": {"Vzz_1e21_V_per_m2": -13.2, "asymmetry": 0.8, "isotope": "17O", "quadrupole_coupling_size_MHz": 8.15, "highest_NQR_line_MHz": 2.23}, "O2": {"Vzz_1e21_V_per_m2": 15.2, "asymmetry": 0.6, "isotope": "17O", "quadrupole_coupling_size_MHz": 9.4, "highest_NQR_line_MHz": 2.66}, "O3": {"Vzz_1e21_V_per_m2": -11.0, "asymmetry": 0.92, "isotope": "17O", "quadrupole_coupling_size_MHz": 6.82, "highest_NQR_line_MHz": 1.83}, "N": {"Vzz_1e21_V_per_m2": 2.54, "asymmetry": 0.16, "isotope": "14N", "quadrupole_coupling_size_MHz": 1.26, "highest_NQR_line_MHz": 0.994}, "Cl": {"Vzz_1e21_V_per_m2": -2.36, "asymmetry": 0.93, "Vzz_axis": "at 70° to the line to its nearest atom, an H", "isotope": "35Cl", "quadrupole_coupling_size_MHz": 4.67, "highest_NQR_line_MHz": 2.65}}}, "structure": {"cell": {"a": 6.645, "b": 9.149, "c": 10.164, "alpha": 103.77, "beta": 95.57, "gamma": 105.87}, "sites": [["C", "2i", 0.1219, 0.1618, 0.4073], ["C", "2i", 0.1764, 0.3846, 0.2973], ["C", "2i", 0.1813, 0.3342, 0.4146], ["C", "2i", 0.2111, 0.5866, 0.1638], ["C", "2i", 0.2277, 0.545, 0.2971], ["C", "2i", 0.2425, 0.4519, 0.5432], ["C", "2i", 0.2544, 0.4181, 0.6712], ["C", "2i", 0.2899, 0.661, 0.4219], ["C", "2i", 0.2961, 0.6136, 0.5442], ["C", "2i", 0.3165, 0.5375, 0.7926], ["C", "2i", 0.3665, 0.6935, 0.7876], ["H", "2i", 0.0128, 0.8726, 0.5405], ["H", "2i", 0.0771, 0.0896, 0.3005], ["H", "2i", 0.0845, 0.8795, 0.0488], ["H", "2i", 0.1232, 0.6721, 0.1657], ["H", "2i", 0.1297, 0.2969, 0.1977], ["H", "2i", 0.1305, 0.4806, 0.0801], ["H", "2i", 0.2137, 0.2964, 0.6756], ["H", "2i", 0.233, 1.0146, 0.0022], ["H", "2i", 0.253, 0.1312, 0.4562], ["H", "2i", 0.3276, 0.5111, 0.8907], ["H", "2i", 0.368, 0.6392, 0.1409], ["H", "2i", 0.3887, 0.8535, 0.3581], ["H", "2i", 0.3963, 0.8456, 0.6697], ["H", "2i", 0.4126, 0.7928, 0.8786], ["H", "2i", 0.3965, 0.0941, 0.7873], ["H", "2i", 0.3935, 0.9417, 0.174], ["O", "2i", 0.2314, 0.9223, 0.0357], ["O", "2i", 0.3403, 0.8178, 0.4386], ["O", "2i", 0.4992, 0.9514, 0.255], ["N", "2i", 0.355, 0.7266, 0.6673], ["Cl", "2i", 0.2286, 0.2064, 0.9197]], "relaxed_in": "r²SCAN+rVV10", "starting_structure": "a measured one from the Crystallography Open Database"}, "ground_state": {"method": "r²SCAN+rVV10", "program": "dft", "energy_above_hull_meV_per_atom": 119, "magnetic_order": "none"}, "notes_on_the_results": {"notes": ["By Löwdin's projections, Cl's p orbital along the axis of Vzz holds 1.94 electrons, and the two across it 1.86 each on average. These counts move charge from anions to cations, so they compare only between sites with like neighbours, and to about 0.03 electron. In our tests an imbalance of under 0.2 electron followed the gradient poorly.", "Where the asymmetry is near 1, Vzz's sign and axis say little."]}, "run_times": {"this_property": ["r²SCAN+rVV10 single point with electric field gradients (64 atoms, 80 k-points): 23 s on 16 vCPUs (AMD EPYC).", "r²SCAN+rVV10 single point (64 atoms, 80 k-points): 38 s on 16 vCPUs (AMD EPYC).", "Together these used 16 vCPU-minutes."]}}